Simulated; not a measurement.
{"formula": "Tl3O(OH)", "space_group": "C2/m", "property": "spin–orbit splittings at the band edges", "method": {"name": "r²SCAN with spin–orbit coupling", "program": "dft", "known_error": "In our tests on 11 semiconductors with no atom heavier than tellurium, r²SCAN's split-off energies were typically 5% under the measured ones (in Carrier and Wei, arXiv:cond-mat/0403409), while its gaps are usually too narrow, and its spin splittings have had only one test against measurement (Sakano et al., arXiv:1205.3005)."}, "notes": ["The bands, and so the gap, were made self-consistent with spin–orbit coupling, with no atom moved.", "The crystal has an inversion, which with time reversal keeps every level twofold, so no band's spins are split.", "Coordinates of k are in the reciprocal axes of the conventional cell."], "caution": "The crystal's structure or ground state is in some doubt; see the notes after the results.", "structure": {"cell": {"a": 21.608, "b": 3.536, "c": 6.962, "beta": 111.46}, "sites": [["Tl", "4i", 0.071, 0, 0.1862], ["Tl", "4i", 0.2347, 0, 0.2289], ["Tl", "4i", 0.4252, 0, 0.2836], ["O", "4i", 0.197, 0, 0.5378], ["O", "4i", 0.4613, 0, 0.6466], ["H", "4i", 0.1577, 0, 0.5729]], "relaxed_in": "r²SCAN+rVV10", "starting_structure": "a calculated one from the Alexandria database"}, "values": {"r²SCAN_gap_without_the_coupling_eV": 0.91, "r²SCAN_gap_with_the_coupling_eV": 0.88, "valence_top_at": "near k = (0.25, 0.33, 0.04)", "conduction_bottom_at": "near k = (0.97, 0.47, −0.5)", "valence_spin_splitting_meV": 0, "valence_spin_splitting_coefficient_α_eV_Å": 0, "conduction_spin_splitting_meV": 0, "conduction_spin_splitting_coefficient_α_eV_Å": 0}, "ground_state": {"method": "r²SCAN+rVV10", "program": "dft", "energy_above_hull_meV_per_atom": 62, "magnetic_order": "none"}, "notes_on_the_results": {"notes": ["Without the coupling, neither edge is a threefold level that lies clear of the other bands, so no split-off energy is given.", "The remaining notes are on the crystal's structure and ground state.", "At its size, the gap in r²SCAN+rVV10 is typically 20 to 40% too narrow, by our tests, and can be under half the real one."]}, "run_times": {"this_property": ["r²SCAN single point, 2 runs (12 atoms): 14 s (40 k-points) and 28 s (192 k-points) on 4 vCPUs (Intel Xeon).", "r²SCAN single point with band energies (12 atoms, 120 k-points, bands at 139 k-points): 11 s on 16 vCPUs (Intel Xeon).", "r²SCAN single point with band energies, 2 runs (12 atoms, 120 k-points): 19 s (bands at 17 k-points) and 28 s (bands at 15 k-points) on 4 vCPUs (Intel Xeon).", "r²SCAN+SOC single point with band energies (12 atoms, 60 k-points, with a search for the band edges over many further k-points): 15 s on 16 vCPUs (Intel Xeon).", "Together these used 13 vCPU-minutes."]}}